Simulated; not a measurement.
{"formula": "Cr2OSe", "space_group": "P2_1/m", "property": "altermagnetism and spin splitting", "method": {"name": "r²SCAN", "program": "dft", "known_error": "Its classing of a given order agreed with a second analysis for all 137 antiferromagnets in our tests, so it is as sure as the calculated order and structure."}, "notes": ["These values belong to the calculated collinear order, which may well not be the real one, and another order would have others.", "The remaining notes are on the crystal's structure and ground state.", "r²SCAN can choose the wrong magnetic order, or give one to a crystal that really has none.", "r²SCAN puts the magnetic metals Cr, Fe and Co too low in energy beside many of their compounds, so this crystal's energy above the hull may be too high."], "caution": "The crystal's structure or ground state is in some doubt; see the notes after the results.", "values": {"is_altermagnet": false, "largest_spin_moment_within_a_sphere_μB": 3.06, "best_other_order_less_best_altermagnet_meV_per_magnetic_atom": -27}, "structure": {"cell": {"a": 3.355, "b": 6.203, "c": 6.087, "beta": 104.39}, "sites": [["Cr", "2a", 0, 0, 0], ["Cr", "2e", 0.3191, 0.25, 0.5908], ["O", "2e", 0.9178, 0.25, 0.7922], ["Se", "2e", 0.6737, 0.25, 0.2616]], "relaxed_in": "r²SCAN", "starting_structure": "a calculated one from the Open Quantum Materials Database"}, "ground_state": {"method": "r²SCAN", "program": "dft", "energy_above_hull_meV_per_atom": 166, "magnetic_order": "antiferromagnetic"}, "notes_on_the_results": {"notes": ["In the calculated order, spins are parallel out to 3.10 Å, and opposed in half of the Cr1–Cr2 pairs at 3.32 Å and in all of the Cr1–Cr1 pairs at 3.35 Å. An element's sites are numbered as they come in the structure. The real crystal's pattern can be another.", "It isn't an altermagnet, since a translation takes one spin's atoms to the other's, which makes the two spins' bands the same at every k-point. Of the orders that were searched, the best altermagnet lies 27 meV per Cr higher. That compares the best order of each sort on the structure and k-points of the search's rougher runs, and so leaves out what each gains by relaxing.", "The remaining notes are on the crystal's structure and ground state.", "The crystal's relaxation began in space group Cmcm with 8 atoms in the primitive cell, and didn't keep that symmetry.", "Without a U, the gap in r²SCAN of a compound with moments on an open d shell can be several times too narrow."]}}